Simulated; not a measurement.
{"formula": "MgP2O6", "space_group": "C2/c", "property": "electric field gradients and quadrupole couplings", "method": {"name": "r²SCAN", "program": "dft", "known_error": "In our tests on 74 crystals, 83 quadrupole couplings of various elements lay typically 10% from the measured ones, and within 25% four times in five, though small ones can be far off."}, "notes": ["The gradients are for atoms at rest. Vzz is the tensor's principal value of largest size. A coupling is the size of eQVzz/h, for the isotope's tabulated quadrupole moment Q (Stone, IAEA, INDC(NDS)-0833, 2021). A site's number counts its element's sites in the structure's order.", "The remaining notes are on the crystal's structure and ground state.", "The gap in r²SCAN is typically 20 to 30% too narrow, by our tests."], "caution": "Some of these results are doubtful; see the notes after them.", "structure": {"cell": {"a": 11.749, "b": 8.261, "c": 9.982, "beta": 119.04}, "sites": [["Mg", "4c", 0.25, 0.25, 0], ["Mg", "4e", 0, 0.5526, 0.25], ["P", "8f", 0.0088, 0.2383, 0.4768], ["P", "8f", 0.1972, 0.0096, 0.6967], ["O", "8f", 0.0289, 0.3809, 0.4033], ["O", "8f", 0.0493, 0.2588, 0.9185], ["O", "8f", 0.0759, 0.1072, 0.1517], ["O", "8f", 0.1444, 0.146, 0.5665], ["O", "8f", 0.2016, 0.4191, 0.8246], ["O", "8f", 0.2333, 0.0795, 0.8474]], "relaxed_in": "r²SCAN", "starting_structure": "a calculated one from the Materials Project"}, "values": {"sites": {"Mg1": {"Vzz_1e21_V_per_m2": -0.96, "asymmetry": 0.88, "Vzz_axis": "towards a neighbouring O", "isotope": "25Mg", "quadrupole_coupling_size_MHz": 4.64, "highest_NQR_line_MHz": 1.25}, "Mg2": {"Vzz_1e21_V_per_m2": 0.72, "asymmetry": 0.28, "Vzz_axis": "towards a neighbouring O", "isotope": "25Mg", "quadrupole_coupling_size_MHz": 3.44, "highest_NQR_line_MHz": 1.02}, "P1": {"Vzz_1e21_V_per_m2": -7.28, "asymmetry": 0.6}, "P2": {"Vzz_1e21_V_per_m2": -7.28, "asymmetry": 0.66}, "O1": {"Vzz_1e21_V_per_m2": 9.01, "asymmetry": 0.12, "isotope": "17O", "quadrupole_coupling_size_MHz": 5.58, "highest_NQR_line_MHz": 1.67}, "O2": {"Vzz_1e21_V_per_m2": 8.77, "asymmetry": 0.42, "isotope": "17O", "quadrupole_coupling_size_MHz": 5.43, "highest_NQR_line_MHz": 1.58}, "O3": {"Vzz_1e21_V_per_m2": 14.1, "asymmetry": 0.21, "isotope": "17O", "quadrupole_coupling_size_MHz": 8.72, "highest_NQR_line_MHz": 2.59}, "O4": {"Vzz_1e21_V_per_m2": 13.6, "asymmetry": 0.38, "isotope": "17O", "quadrupole_coupling_size_MHz": 8.41, "highest_NQR_line_MHz": 2.45}, "O5": {"Vzz_1e21_V_per_m2": 9.09, "asymmetry": 0.37, "isotope": "17O", "quadrupole_coupling_size_MHz": 5.63, "highest_NQR_line_MHz": 1.65}, "O6": {"Vzz_1e21_V_per_m2": 8.87, "asymmetry": 0.1, "isotope": "17O", "quadrupole_coupling_size_MHz": 5.49, "highest_NQR_line_MHz": 1.64}}}, "ground_state": {"method": "r²SCAN", "program": "dft", "energy_above_hull_meV_per_atom": 0, "magnetic_order": "none"}, "notes_on_the_results": {"notes": ["Where the asymmetry is near 1, Vzz's sign and axis say little."]}, "run_times": {"this_property": ["r²SCAN single point with electric field gradients (36 atoms, 100 k-points): 13 s on 16 vCPUs (AMD EPYC)."]}}